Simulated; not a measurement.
{"material": "RuAl(110) on ScN(001) (rock salt structure)", "family": "metal films on covalent crystals", "design": {"metal": "RuAl(110)", "substrate": "ScN(001)"}, "interface": "RuAl(110) on ScN(001) (rock salt structure)", "metal_structure": "caesium chloride", "model": "A clean film on a clean face, at 0 K. It is strained to a common cell with at least six of its atoms to a layer, and never to a smaller one or a multiple of that, even where the two lattices match, so it usually meets the face at many different sites. The work of adhesion is the work to part them, or twice the metal's surface energy if that is less. The contact angle follows from it by the Young–Dupré equation.", "method": "r²SCAN+rVV10 with PAW at 450 eV, in the DFT code. The learned potential PET-MAD searched for the face's reconstruction and the film's placing, and DFT relaxed the lowest that it found, with the ceramic's lower half held and the film's outer layers rigid. There is no dipole correction. Each material's crystal and surface energy, and an insulator's band edges, were calculated once beforehand, and aren't among this design's timed runs.", "check_against_measurements": {"summary": "This method failed its check. The work of adhesion was compared with published wetting, mostly read at second hand. Nearly all is of liquid drops, whose works were divided by 0.78, the median ratio of the liquids' measured tensions to the calculated surface energies. On 27 pairs, changes were 0.65 J/m² off, where 0.45 was allowed and predicting none gives 0.61, and the values were 0.7 J/m² too high on average, perhaps because the measured faces were oxidised. Changes of metal on one crystal were 0.44 off, against 0.70, and changes of crystal 0.92, against 0.36. The angle was not scored, and the height and the barrier are unchecked. Only six of the listed crystals were compared, and no film of Sb, Bi or a compound.", "properties": {}}, "warnings": ["A barrier below about 1 eV may be no barrier at all, since r²SCAN's Fermi level stops near its own conduction edge, which lies up to 0.8 eV below HSE06's.", "The film is perfectly ordered, and none of its elements is let gather at a face. Its contact angle is only formal."], "caution": "Some of these results are doubtful; see the notes after them.", "work_of_adhesion_J_per_m2": 1.74, "work_to_part_J_per_m2": 1.74, "work_to_part_before_sides_relax_J_per_m2": 2.56, "work_to_part_by_PET_MAD_J_per_m2": 1.41, "given_back_as_sides_relax_J_per_m2": {"film": 0.74, "ceramic": 0.07}, "contact_angle_degrees": 111, "metal_surface_energy_J_per_m2": 2.7, "ceramic_surface_energy_mean_of_both_faces_J_per_m2": 1.58, "first_layer_above_highest_ceramic_atom_angstrom": 2.32, "first_layer_to_nearest_ceramic_atom": {"Al–Sc": {"least_angstrom": 2.79, "mean_angstrom": 2.88, "film_atoms": 5, "film_atoms_near_the_least": 5, "near_means_within_angstrom": 0.35}, "Al–N": {"least_angstrom": 2.12, "mean_angstrom": 2.75, "film_atoms": 5, "film_atoms_near_the_least": 2, "near_means_within_angstrom": 0.35}, "Ru–Sc": {"least_angstrom": 2.7, "mean_angstrom": 2.76, "film_atoms": 5, "film_atoms_near_the_least": 5, "near_means_within_angstrom": 0.35}, "Ru–N": {"least_angstrom": 2.25, "mean_angstrom": 2.57, "film_atoms": 5, "film_atoms_near_the_least": 4, "near_means_within_angstrom": 0.35}}, "in_the_top_angstrom_of_a_cell_of_the_bare_face": "1 N and 1 Sc", "area_angstrom2": 60.5, "film_principal_strains": [0.0115, -0.0463], "angle_as_laid_between_film_shortest_in_plane_bond_and_face_shortest_repeat_degrees": 7.1, "k_mesh": [4, 3, 1], "electron_barrier_with_HSE06_edges_eV": -0.1, "ceramic_HSE06_gap_on_its_mesh_eV": 0.91, "barrier_range_over_the_middle_atoms_eV": 0.37, "barrier_definition": "The bulk's HSE06 conduction edge, lined up on the electrostatic potential at the slab's middle atoms, less the slab's r²SCAN+rVV10 Fermi level. The range is the span of those atoms' line-ups. That span is between single sites of a thin, relaxed slab, and isn't the mean's error. In 173 test designs the innermost atoms alone moved the mean by at most about 0.25 eV.", "bulk_HSE06_and_r2SCAN_edges_seconds_on_16_CPUs": 4, "crystals": ["ScN is indexed in Fm-3m, with a = 4.489 Å, as DFT relaxed it. It started from the Crystallography Open Database's entry 1539297, which PET-MAD relaxed first.", "RuAl is indexed in Pm-3m, with a = 2.977 Å, as DFT relaxed it. It started from the Crystallography Open Database's entry 1527371, which PET-MAD relaxed first."], "structure_relaxed_by_PET_MAD": {"cell_angstrom": [[3.174, 6.349, 0.0], [-6.349, 6.349, 0.0], [0.0, 0.0, 26.485]], "elements": ["Sc", "Sc", "Sc", "Sc", "Sc", "Sc", "N", "N", "N", "N", "N", "N", "Sc", "Sc", "Sc", "Sc", "Sc", "Sc", "N", "N", "N", "N", "N", "N", "Sc", "Sc", "Sc", "Sc", "Sc", "Sc", "N", "N", "N", "N", "N", "N", "Sc", "Sc", "Sc", "Sc", "Sc", "Sc", "N", "N", "N", "N", "N", "N", "Al", "Al", "Al", "Al", "Al", "Ru", "Ru", "Ru", "Ru", "Ru", "Al", "Al", "Al", "Al", "Al", "Ru", "Ru", "Ru", "Ru", "Ru", "Al", "Al", "Al", "Al", "Al", "Ru", "Ru", "Ru", "Ru", "Ru", "Al", "Al", "Al", "Al", "Al", "Ru", "Ru", "Ru", "Ru", "Ru"], "positions_angstrom": [[-1.587, 4.761, 5.506], [-1.587, 7.936, 5.506], [-4.761, 4.761, 5.506], [-4.761, 7.936, 5.506], [1.587, 4.761, 5.506], [-1.587, 1.587, 5.506], [-3.174, 3.175, 5.5], [-3.174, 6.349, 5.5], [-3.174, 9.523, 5.5], [-0.0, 0.0, 5.5], [-0.0, 3.175, 5.5], [-0.0, 6.349, 5.5], [-3.174, 3.174, 7.69], [-3.174, 6.349, 7.69], [-3.174, 9.523, 7.69], [0.0, 0.0, 7.69], [-0.0, 3.174, 7.69], [-0.0, 6.349, 7.69], [-1.587, 4.762, 7.69], [-1.587, 7.936, 7.69], [-4.762, 4.762, 7.69], [-4.762, 7.936, 7.69], [1.587, 4.762, 7.69], [-1.587, 1.587, 7.69], [-1.596, 4.746, 9.917], [-1.58, 7.956, 9.923], [-4.771, 4.783, 9.936], [-4.758, 7.928, 9.952], [1.589, 4.771, 9.959], [-1.58, 1.564, 9.932], [-3.174, 3.176, 9.891], [-3.162, 6.361, 9.922], [-3.18, 9.536, 9.953], [0.002, 0.002, 9.951], [0.003, 3.162, 9.943], [-0.011, 6.34, 9.922], [-3.175, 3.179, 12.088], [-3.126, 6.354, 12.109], [-3.167, 9.52, 12.144], [-6.33, 6.357, 12.256], [-0.022, 3.176, 12.117], [-0.049, 6.344, 12.1], [-1.613, 4.702, 12.148], [-1.556, 8.004, 12.149], [-4.729, 4.813, 12.134], [-4.685, 7.923, 12.21], [1.501, 4.77, 12.2], [-1.61, 1.53, 12.133], [-1.068, 11.266, 14.304], [-2.83, 15.291, 14.817], [-4.723, 19.02, 14.746], [-0.25, 16.343, 14.851], [-5.225, 14.11, 14.255], [-1.288, 8.668, 14.336], [-3.187, 12.653, 14.897], [-4.984, 16.678, 14.338], [-0.832, 13.906, 14.406], [-2.217, 17.731, 14.326], [-6.306, 15.841, 16.56], [-1.828, 13.318, 16.817], [-3.778, 17.144, 16.66], [0.691, 14.524, 16.674], [-4.437, 11.991, 16.849], [-2.133, 10.73, 16.739], [-4.133, 14.595, 16.726], [0.328, 12.013, 16.717], [-1.551, 15.835, 16.838], [-3.403, 19.662, 16.706], [-0.91, 11.387, 18.88], [-2.815, 15.196, 18.88], [-4.719, 19.006, 18.88], [-0.275, 16.466, 18.88], [-5.354, 13.927, 18.88], [-1.228, 8.848, 18.88], [-3.132, 12.657, 18.88], [-5.037, 16.466, 18.88], [-0.593, 13.927, 18.88], [-2.497, 17.736, 18.88], [-6.306, 15.831, 20.985], [-1.862, 13.292, 20.985], [-3.767, 17.101, 20.985], [0.677, 14.562, 20.985], [-4.402, 12.022, 20.985], [-2.18, 10.752, 20.985], [-4.084, 14.562, 20.985], [0.36, 12.022, 20.985], [-1.545, 15.831, 20.985], [-3.45, 19.64, 20.985]]}, "structure_relaxed_by_DFT": {"cell_angstrom": [[3.174, 6.349, 0.0], [-6.349, 6.349, 0.0], [0.0, 0.0, 26.485]], "elements": ["Sc", "Sc", "Sc", "Sc", "Sc", "Sc", "N", "N", "N", "N", "N", "N", "Sc", "Sc", "Sc", "Sc", "Sc", "Sc", "N", "N", "N", "N", "N", "N", "Sc", "Sc", "Sc", "Sc", "Sc", "Sc", "N", "N", "N", "N", "N", "N", "Sc", "Sc", "Sc", "Sc", "Sc", "Sc", "N", "N", "N", "N", "N", "N", "Al", "Al", "Al", "Al", "Al", "Ru", "Ru", "Ru", "Ru", "Ru", "Al", "Al", "Al", "Al", "Al", "Ru", "Ru", "Ru", "Ru", "Ru", "Al", "Al", "Al", "Al", "Al", "Ru", "Ru", "Ru", "Ru", "Ru", "Al", "Al", "Al", "Al", "Al", "Ru", "Ru", "Ru", "Ru", "Ru"], "positions_angstrom": [[-1.587, 4.761, 5.506], [-1.587, 7.936, 5.506], [-4.761, 4.761, 5.506], [-4.761, 7.936, 5.506], [1.587, 4.761, 5.506], [-1.587, 1.587, 5.506], [-3.174, 3.175, 5.5], [-3.174, 6.349, 5.5], [-3.174, 9.523, 5.5], [-0.0, 0.0, 5.5], [-0.0, 3.175, 5.5], [-0.0, 6.349, 5.5], [-3.174, 3.174, 7.69], [-3.174, 6.349, 7.69], [-3.174, 9.523, 7.69], [0.0, 0.0, 7.69], [0.0, 3.174, 7.69], [0.0, 6.349, 7.69], [-1.587, 4.762, 7.69], [-1.587, 7.936, 7.69], [-4.762, 4.762, 7.69], [-4.762, 7.936, 7.69], [1.587, 4.762, 7.69], [-1.587, 1.587, 7.69], [-1.588, 4.744, 9.912], [-1.58, 7.953, 9.914], [-4.761, 4.771, 9.94], [-4.754, 7.93, 9.946], [1.591, 4.766, 9.948], [-1.58, 1.573, 9.937], [-3.171, 3.173, 9.908], [-3.163, 6.353, 9.936], [-3.172, 9.532, 9.966], [0.005, -0.002, 9.976], [0.005, 3.164, 9.964], [-0.004, 6.342, 9.935], [-3.167, 3.17, 12.102], [-3.122, 6.349, 12.099], [-3.162, 9.521, 12.155], [-6.336, 6.351, 12.236], [-0.003, 3.173, 12.14], [-0.039, 6.347, 12.098], [-1.606, 4.706, 12.147], [-1.553, 7.988, 12.146], [-4.713, 4.799, 12.183], [-4.686, 7.917, 12.206], [1.524, 4.777, 12.203], [-1.614, 1.546, 12.175], [-1.101, 11.226, 14.251], [-2.849, 15.341, 14.876], [-4.736, 19.02, 14.792], [-0.264, 16.327, 14.892], [-5.217, 14.132, 14.256], [-1.31, 8.672, 14.4], [-3.17, 12.663, 14.933], [-4.983, 16.672, 14.402], [-0.885, 13.896, 14.414], [-2.204, 17.776, 14.366], [-6.317, 15.838, 16.605], [-1.837, 13.329, 16.879], [-3.79, 17.15, 16.722], [0.678, 14.525, 16.722], [-4.446, 11.994, 16.889], [-2.147, 10.751, 16.765], [-4.136, 14.577, 16.76], [0.302, 12.002, 16.746], [-1.559, 15.837, 16.873], [-3.416, 19.673, 16.747], [-0.92, 11.393, 18.906], [-2.825, 15.202, 18.906], [-4.729, 19.011, 18.906], [-0.285, 16.472, 18.906], [-5.364, 13.932, 18.906], [-1.238, 8.853, 18.906], [-3.142, 12.662, 18.906], [-5.047, 16.472, 18.906], [-0.603, 13.932, 18.906], [-2.507, 17.741, 18.906], [-6.317, 15.837, 21.011], [-1.872, 13.297, 21.011], [-3.777, 17.106, 21.011], [0.667, 14.567, 21.011], [-4.412, 12.028, 21.011], [-2.19, 10.758, 21.012], [-4.095, 14.567, 21.012], [0.35, 12.028, 21.012], [-1.555, 15.837, 21.012], [-3.46, 19.646, 21.012]]}, "notes_on_the_results": {"known_limit": "The size of a negative barrier is unsure. Such a value says only that this method finds no barrier, with r²SCAN+rVV10's Fermi level above even HSE06's bulk conduction edge. Electrons can then enter the ceramic and bend its bands over 1 to 3 nm, so the value depends on the depth at which it's read, which here is the middle of a thin slab. On TiO₂ and titanates, and less so on NaTaO₃ and WO₃, a negative value may come more from the line-up than from bending, as it depends on which atoms place the edge. Which atoms place the edge correctly wasn't established.", "warnings": ["With so narrow a gap in HSE06, the slab probably has next to none in r²SCAN, so the barrier means little."]}, "run_times": ["search of a film's placings with PET-MAD (88 atoms): 88 s on 16 vCPUs (AMD EPYC).", "r²SCAN+rVV10 relaxation of a slab, 5 runs (40 to 88 atoms): 51 to 300 s each on 16 vCPUs (Intel Xeon).", "r²SCAN+rVV10 levels of a slab (88 atoms): 72 s on 16 vCPUs (Intel Xeon)."]}